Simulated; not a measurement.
{"formula": "CuF", "space_group": "F-43m", "property": "cell", "units": {"volume": "Å³ per atom", "a": "Å"}, "notes": ["A calculated cell leaves out zero-point and thermal expansion, unless its method names them.", "The starting structure is a calculated one from the Materials Project, with 2 atoms in the primitive cell.", "This zinc-blende CuF rests on an early report, and its existence is doubted.", "Each ground state has the lowest of a few collinear magnetic orders, which needn't be the real crystal's.", "A method without structure_from relaxed the crystal itself. Its time sums all of its runs on this crystal, with any search of magnetic orders. A method with structure_from starts from that ground state, whose runs its time leaves out, and so does one with relaxed_again_from, which then relaxes the crystal by its own method. Runs on elements and free atoms, which many crystals share, are mostly left out too. Machines differ, so like runs' times can differ severalfold. K-points are counted before symmetry."], "notes_on_several_methods": [{"methods": ["PBE in VASP 6.6.1", "rVV10", "LAK", "MS2", "OFR2", "revTPSS", "r²SCAN in VASP 6.6.1", "r²SCAN in ABINIT 10.8.3", "r²SCAN+rVV10", "r²SCAN-L", "SCAN"], "note": "The ground state's runs didn't search the filling of the open d or f shell, so a state of lower energy, perhaps with a gap, may have been missed."}], "calculated": {"learned potentials": [{"method": "MACE-MPA-0 (a learned potential that was trained on PBE), at its own relaxed structure and not DFT's", "program": "UPET 0.3.1; MACE 0.3.16; ASE 3.30", "calculation": "a look by learned potentials", "values": {"volume": 13.84}, "vCPU_hours": 0.19, "longest_run": "The learned potentials MACE-MPA-0, PET-MAD, PET-OMat and PET-OMATPES, relaxation in each (6 atoms): 32 s on 4 vCPUs (Intel Xeon)", "time_is_shared_with": ["PET-MAD", "PET-OMATPES", "PET-OMat"]}, {"method": "PET-MAD (a learned potential that was trained on r²SCAN), at its own relaxed structure and not DFT's", "program": "UPET 0.3.1; MACE 0.3.16; ASE 3.30", "calculation": "a look by learned potentials", "values": {"volume": 13.59}, "vCPU_hours": 0.19, "longest_run": "The learned potentials MACE-MPA-0, PET-MAD, PET-OMat and PET-OMATPES, relaxation in each (6 atoms): 32 s on 4 vCPUs (Intel Xeon)", "time_is_shared_with": ["PET-OMATPES", "PET-OMat", "MACE-MPA-0"]}, {"method": "PET-OMat (a learned potential that was trained on PBE), at its own relaxed structure and not DFT's", "program": "UPET 0.3.1; MACE 0.3.16; ASE 3.30", "calculation": "a look by learned potentials", "values": {"volume": 14.28}, "vCPU_hours": 0.19, "longest_run": "The learned potentials MACE-MPA-0, PET-MAD, PET-OMat and PET-OMATPES, relaxation in each (6 atoms): 32 s on 4 vCPUs (Intel Xeon)", "time_is_shared_with": ["PET-MAD", "PET-OMATPES", "MACE-MPA-0"]}, {"method": "PET-OMATPES (a learned potential that was trained on r²SCAN), at its own relaxed structure and not DFT's", "program": "UPET 0.3.1; MACE 0.3.16; ASE 3.30", "calculation": "a look by learned potentials", "values": {"volume": 13.59}, "vCPU_hours": 0.19, "longest_run": "The learned potentials MACE-MPA-0, PET-MAD, PET-OMat and PET-OMATPES, relaxation in each (6 atoms): 32 s on 4 vCPUs (Intel Xeon)", "time_is_shared_with": ["PET-MAD", "PET-OMat", "MACE-MPA-0"]}], "the local density approximation": [{"method": "LDA", "program": "our DFT code", "values": {"volume": 12.7, "a": 4.666}, "magnetic_order": "none", "vCPU_hours": 0.11, "longest_run": "Our DFT code, LDA relaxation (2 atoms, 20×20×20 k-mesh, 4 steps): 31 s on 4 vCPUs (Intel Xeon)"}], "GGAs": [{"method": "AM05", "program": "VASP 6.6.1", "values": {"volume": 13.75, "a": 4.791}, "magnetic_order": "none"}, {"method": "BLYP", "program": "our DFT code", "values": {"volume": 15.14, "a": 4.948}, "magnetic_order": "none", "vCPU_hours": 0.3, "longest_run": "Our DFT code, BLYP relaxation (2 atoms, 15×15×15 k-mesh, spin-polarised, 8 steps): 2.4 min on 4 vCPUs (Intel Xeon)"}, {"method": "PBE", "program": "VASP 6.6.1", "values": {"volume": 14.52, "a": 4.88}, "magnetic_order": "ferromagnetic, undecided"}, {"method": "PBE", "program": "our DFT code", "values": {"volume": 14.5, "a": 4.877}, "magnetic_order": "none", "vCPU_hours": 0.07, "longest_run": "Our DFT code, PBE relaxation (2 atoms, 15×15×15 k-mesh, spin-polarised, 7 steps): 22 s on 4 vCPUs (AMD EPYC)"}, {"method": "PBEsol", "program": "our DFT code", "values": {"volume": 13.48, "a": 4.76}, "magnetic_order": "none", "vCPU_hours": 0.071, "longest_run": "Our DFT code, PBEsol relaxation (2 atoms, 15×15×15 k-mesh, spin-polarised, 4 steps): 15 s on 4 vCPUs (AMD EPYC)"}, {"method": "PBEsol", "program": "VASP 6.6.1", "values": {"volume": 13.52, "a": 4.765}, "magnetic_order": "none"}, {"method": "revPBE", "program": "our DFT code", "values": {"volume": 15.24, "a": 4.959}, "magnetic_order": "none", "vCPU_hours": 0.092, "longest_run": "Our DFT code, revPBE relaxation (2 atoms, 15×15×15 k-mesh, spin-polarised, 8 steps): 27 s on 4 vCPUs (AMD EPYC)"}, {"method": "RPBE", "program": "our DFT code", "values": {"volume": 15.54, "a": 4.991}, "magnetic_order": "none", "vCPU_hours": 0.17, "longest_run": "Our DFT code, RPBE relaxation (2 atoms, 15×15×15 k-mesh, spin-polarised, 8 steps): 1.7 min on 4 vCPUs (Intel Xeon)"}], "GGAs with dispersion forces": [{"method": "BEEF-vdW", "program": "VASP 6.6.1", "values": {"volume": 15.25, "a": 4.959}, "magnetic_order": "none"}, {"method": "optB86b-vdW", "program": "VASP 6.6.1", "values": {"volume": 14.0, "a": 4.821}, "magnetic_order": "none"}, {"method": "optB88-vdW", "program": "VASP 6.6.1", "values": {"volume": 14.19, "a": 4.842}, "magnetic_order": "none"}, {"method": "PBE+D3", "program": "our DFT code", "values": {"volume": 14.03, "a": 4.824}, "magnetic_order": "none", "vCPU_hours": 0.17, "longest_run": "Our DFT code, PBE+D3 relaxation (2 atoms, 15×15×15 k-mesh, spin-polarised, 5 steps): 77 s on 4 vCPUs (Intel Xeon)"}, {"method": "rev-vdW-DF2", "program": "VASP 6.6.1", "values": {"volume": 14.12, "a": 4.834}, "magnetic_order": "none"}, {"method": "revPBE+D3", "program": "our DFT code", "values": {"volume": 14.25, "a": 4.849}, "magnetic_order": "none", "vCPU_hours": 0.069, "longest_run": "Our DFT code, revPBE+D3 relaxation (2 atoms, 15×15×15 k-mesh, spin-polarised, 5 steps): 19 s on 4 vCPUs (AMD EPYC)"}, {"method": "rVV10", "program": "VASP 6.6.1", "values": {"volume": 14.33, "a": 4.858}, "magnetic_order": "ferromagnetic, undecided"}, {"method": "vdW-DF-cx", "program": "VASP 6.6.1", "values": {"volume": 13.8, "a": 4.797}, "magnetic_order": "none"}, {"method": "vdW-DF2", "program": "VASP 6.6.1", "values": {"volume": 15.47, "a": 4.983}, "magnetic_order": "none"}, {"method": "vdW-DF3-opt2", "program": "VASP 6.6.1", "values": {"volume": 13.99, "a": 4.819}, "magnetic_order": "none"}], "meta-GGAs": [{"method": "LAK", "program": "VASP 6.6.1", "values": {"volume": 14.28, "a": 4.852}, "magnetic_order": "ferromagnetic, undecided"}, {"method": "MS2", "program": "VASP 6.6.1", "notes": ["In our tests on magnetic metals, MS2's runs in VASP on one structure settled in states up to 0.17 eV per atom apart."], "values": {"volume": 13.75, "a": 4.792}, "magnetic_order": "ferromagnetic, undecided"}, {"method": "OFR2", "program": "VASP 6.6.1", "values": {"volume": 13.4, "a": 4.75}, "magnetic_order": "ferromagnetic, too faint to trust"}, {"method": "revTPSS", "program": "VASP 6.6.1", "values": {"volume": 13.74, "a": 4.79}, "magnetic_order": "ferromagnetic, too faint to trust"}, {"method": "r²SCAN", "program": "our DFT code", "values": {"volume": 13.65, "a": 4.78}, "magnetic_order": "none", "vCPU_hours": 0.16, "longest_run": "Our DFT code, r²SCAN relaxation (2 atoms, 15×15×15 k-mesh, spin-polarised, 4 steps): 89 s on 4 vCPUs (Intel Xeon)"}, {"method": "r²SCAN", "program": "VASP 6.6.1", "values": {"volume": 13.64, "a": 4.779}, "magnetic_order": "ferromagnetic, undecided"}, {"method": "r²SCAN", "program": "ABINIT 10.8.3", "values": {"volume": 13.71, "a": 4.787}, "magnetic_order": "ferromagnetic, undecided"}, {"method": "r²SCAN+D3", "program": "our DFT code", "values": {"volume": 13.46, "a": 4.757}, "magnetic_order": "none", "vCPU_hours": 0.17, "longest_run": "Our DFT code, r²SCAN+D3 relaxation (2 atoms, 15×15×15 k-mesh, spin-polarised, 4 steps): 77 s on 4 vCPUs (Intel Xeon)"}, {"method": "r²SCAN+D4", "program": "our DFT code", "values": {"volume": 13.51, "a": 4.763}, "magnetic_order": "none", "vCPU_hours": 0.19, "longest_run": "Our DFT code, r²SCAN+D4 relaxation (2 atoms, 15×15×15 k-mesh, spin-polarised, 4 steps): 94 s on 4 vCPUs (Intel Xeon)"}, {"method": "r²SCAN+rVV10", "program": "our DFT code", "values": {"volume": 13.43, "a": 4.754}, "magnetic_order": "ferromagnetic, too faint to trust", "vCPU_hours": 0.27, "longest_run": "Our DFT code, r²SCAN+rVV10 relaxation (2 atoms, 15×15×15 k-mesh, spin-polarised, 4 steps): 33 s on 4 vCPUs (AMD EPYC)"}, {"method": "r²SCAN-L", "program": "VASP 6.6.1", "values": {"volume": 13.75, "a": 4.792}, "magnetic_order": "ferromagnetic, undecided"}, {"method": "SCAN", "program": "VASP 6.6.1", "values": {"volume": 13.57, "a": 4.771}, "magnetic_order": "ferromagnetic, undecided"}], "hybrid functionals": [{"method": "B3LYP", "program": "our DFT code", "values": {"volume": 14.83, "a": 4.914}, "magnetic_order": "none", "vCPU_hours": 1.3, "longest_run": "Our DFT code, B3LYP relaxation (2 atoms, 12×12×12 k-mesh, 5 steps): 1.9 min on 16 vCPUs (AMD EPYC)"}, {"method": "HSE06", "program": "our DFT code", "values": {"volume": 14.45, "a": 4.871}, "magnetic_order": "none", "vCPU_hours": 1.6, "longest_run": "Our DFT code, HSE06 relaxation (2 atoms, 12×12×12 k-mesh, 5 steps): 2.4 min on 16 vCPUs (Intel Xeon)"}, {"method": "HSE06+D3", "program": "our DFT code", "values": {"volume": 13.91, "a": 4.81}, "magnetic_order": "none", "vCPU_hours": 2.5, "longest_run": "Our DFT code, HSE06+D3 relaxation (2 atoms, 12×12×12 k-mesh, 6 steps): 4.2 min on 16 vCPUs (Intel Xeon)"}, {"method": "HSEsol", "program": "our DFT code", "values": {"volume": 13.64, "a": 4.778}, "magnetic_order": "none", "vCPU_hours": 0.92, "longest_run": "Our DFT code, r²SCAN relaxation (2 atoms, 15×15×15 k-mesh, spin-polarised, 4 steps): 89 s on 4 vCPUs (Intel Xeon)"}, {"method": "PBE0", "program": "our DFT code", "values": {"volume": 14.39, "a": 4.864}, "magnetic_order": "none", "vCPU_hours": 1.9, "longest_run": "Our DFT code, PBE0 relaxation (2 atoms, 12×12×12 k-mesh, 5 steps): 4.5 min on 16 vCPUs (Intel Xeon)"}, {"method": "r²SCAN0", "program": "our DFT code", "values": {"volume": 13.79, "a": 4.796}, "magnetic_order": "none", "vCPU_hours": 1.6, "longest_run": "Our DFT code, r²SCAN0 relaxation (2 atoms, 12×12×12 k-mesh, 4 steps): 3.1 min on 16 vCPUs (Intel Xeon)"}, {"method": "r²SCANh", "program": "our DFT code", "values": {"volume": 13.7, "a": 4.786}, "magnetic_order": "none", "vCPU_hours": 1.1, "longest_run": "Our DFT code, r²SCAN relaxation (2 atoms, 15×15×15 k-mesh, spin-polarised, 4 steps): 89 s on 4 vCPUs (Intel Xeon)"}]}}